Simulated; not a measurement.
{"formula": "BaCuAs2O7", "space_group": "P2_1/c", "property": "infrared spectrum", "method": {"name": "r²SCAN, from the harmonic vibrations at Γ and the Born charges, with those charges from Berry phases, and with the electronic permittivity in HSE06", "program": "dft", "known_error": "In our tests of r²SCAN on 200 measured infrared and Raman lines of 41 crystals, half of the frequencies were within 1.6% and nine in ten within 7%, soft ones worst, but no intensity was compared with a measurement; none of those tests was on a magnet."}, "notes": ["In our tests HSE06's electronic permittivity was 5% below the measured one in MnO, and 7 to 25% below PBEsol+U's in four oxides.", "By symmetry, the optical modes are 33Ag + 33Bg, seen in Raman spectra alone; and 32Au + 31Bu, seen in infrared spectra alone.", "Only a few kinds of bond are examined in naming a mode's motion, so it may also stretch others.", "The lines are at their harmonic, transverse frequencies. Stability away from Γ wasn't calculated. Intensities are areas, averaged over directions and for a mole of the formula as it's written. A relative one has the largest as 100, and is null where symmetry forbids the line. Brackets give the direction of the field that is absorbed. Only the main shares of the kinetic energy are given.", "The remaining notes are on the crystal's structure and ground state.", "r²SCAN can choose the wrong magnetic order, or give one to a crystal that really has none."], "caution": "Some of these results are doubtful; see the notes after them.", "structure": {"cell": {"a": 5.821, "b": 8.441, "c": 14.154, "beta": 112.73}, "sites": [["Ba", "4e", -0.0012, 0.1509, 0.2132], ["Cu", "4e", 0.3388, 0.6402, 0.6208], ["As", "4e", 0.336, 0.1821, 0.0064], ["As", "4e", 0.4036, 0.0336, 0.6557], ["O", "4e", 0.1012, 0.1587, 0.8948], ["O", "4e", 0.1609, 0.0585, 0.6874], ["O", "4e", 0.3041, 0.0909, 0.1074], ["O", "4e", 0.3308, 0.1136, 0.5336], ["O", "4e", 0.3365, 0.6249, 0.7621], ["O", "4e", 0.3713, 0.649, 0.488], ["O", "4e", 0.4911, 0.6538, 0.1498]], "relaxed_in": "r²SCAN", "starting_structure": "a calculated one from the Materials Project"}, "values": {"infrared_active_lines": 63, "strongest_line_cm-1": 804, "its_intensity_km_per_mol": 539, "total_intensity_km_per_mol": 5867, "highest_polar_longitudinal_frequency_cm-1": 928, "lines": [{"frequency_cm-1": 59, "symmetry": "Ag", "relative_intensity": null, "raman_active": true, "kinetic_energy": "Ba 63%, As 18%"}, {"frequency_cm-1": 60, "symmetry": "Bg", "relative_intensity": null, "raman_active": true, "kinetic_energy": "Ba 47%, As 24%, O 18%"}, {"frequency_cm-1": 72, "symmetry": "Au (∥ b)", "relative_intensity": 0, "raman_active": false, "kinetic_energy": "As 29%, O 28%, Cu 26%"}, {"frequency_cm-1": 74, "symmetry": "Ag", "relative_intensity": null, "raman_active": true, "kinetic_energy": "Ba 83%"}, {"frequency_cm-1": 79, "symmetry": "Bu (⊥ b)", "relative_intensity": 1, "raman_active": false, "kinetic_energy": "As 48%, O 29%, Cu 17%", "motion": "shifts As₂O₇ groups"}, {"frequency_cm-1": 80, "symmetry": "Au (∥ b)", "relative_intensity": 0, "raman_active": false, "kinetic_energy": "Ba 78%"}, {"frequency_cm-1": 86, "symmetry": "Bg", "relative_intensity": null, "raman_active": true, "kinetic_energy": "Ba 51%, O 30%"}, {"frequency_cm-1": 88, "symmetry": "Au (∥ b)", "relative_intensity": 2, "raman_active": false, "kinetic_energy": "Ba 59%, O 20%"}, {"frequency_cm-1": 90, "symmetry": "Bg", "relative_intensity": null, "raman_active": true, "kinetic_energy": "As 33%, O 29%, Ba 22%"}, {"frequency_cm-1": 90, "symmetry": "Ag", "relative_intensity": null, "raman_active": true, "kinetic_energy": "O 37%, Ba 25%, As 22%"}, {"frequency_cm-1": 92, "symmetry": "Bu (⊥ b)", "relative_intensity": 6, "raman_active": false, "kinetic_energy": "Ba 56%, Cu 16%"}, {"frequency_cm-1": 95, "symmetry": "Ag", "relative_intensity": null, "raman_active": true, "kinetic_energy": "Ba 75%"}, {"frequency_cm-1": 97, "symmetry": "Au (∥ b)", "relative_intensity": 1, "raman_active": false, "kinetic_energy": "Ba 74%"}, {"frequency_cm-1": 97, "symmetry": "Ag", "relative_intensity": null, "raman_active": true, "kinetic_energy": "As 38%, O 33%, Cu 21%"}, {"frequency_cm-1": 104, "symmetry": "Bg", "relative_intensity": null, "raman_active": true, "kinetic_energy": "Ba 47%, O 31%"}, {"frequency_cm-1": 107, "symmetry": "Ag", "relative_intensity": null, "raman_active": true, "kinetic_energy": "O 46%, As 33%, Cu 17%"}, {"frequency_cm-1": 107, "symmetry": "Au (∥ b)", "relative_intensity": 0, "raman_active": false, "kinetic_energy": "O 36%, Cu 28%, As 27%"}, {"frequency_cm-1": 108, "symmetry": "Bu (⊥ b)", "relative_intensity": 6, "raman_active": false, "kinetic_energy": "Ba 33%, O 31%, As 29%"}, {"frequency_cm-1": 112, "symmetry": "Bg", "relative_intensity": null, "raman_active": true, "kinetic_energy": "As 48%, O 33%"}, {"frequency_cm-1": 115, "symmetry": "Bg", "relative_intensity": null, "raman_active": true, "kinetic_energy": "Ba 50%, Cu 23%"}, {"frequency_cm-1": 118, "symmetry": "Bu (⊥ b)", "relative_intensity": 0, "raman_active": false, "kinetic_energy": "O 50%, Ba 26%"}, {"frequency_cm-1": 119, "symmetry": "Ag", "relative_intensity": null, "raman_active": true, "kinetic_energy": "Cu 51%, As 18%, Ba 17%"}, {"frequency_cm-1": 121, "symmetry": "Au (∥ b)", "relative_intensity": 0, "raman_active": false, "kinetic_energy": "O 62%, As 29%"}, {"frequency_cm-1": 122, "symmetry": "Bu (⊥ b)", "relative_intensity": 0, "raman_active": false, "kinetic_energy": "Ba 60%, O 19%"}, {"frequency_cm-1": 131, "symmetry": "Au (∥ b)", "relative_intensity": 0, "raman_active": false, "kinetic_energy": "O 41%, As 28%, Cu 22%"}, {"frequency_cm-1": 132, "symmetry": "Bg", "relative_intensity": null, "raman_active": true, "kinetic_energy": "O 42%, As 33%, Ba 17%"}, {"frequency_cm-1": 137, "symmetry": "Bg", "relative_intensity": null, "raman_active": true, "kinetic_energy": "O 46%, As 38%"}, {"frequency_cm-1": 140, "symmetry": "Ag", "relative_intensity": null, "raman_active": true, "kinetic_energy": "O 51%, As 25%, Cu 19%", "motion": "turns As₂O₇ groups"}, {"frequency_cm-1": 141, "symmetry": "Bu (⊥ b)", "relative_intensity": 25, "raman_active": false, "kinetic_energy": "Cu 42%, O 27%, As 18%"}, {"frequency_cm-1": 144, "symmetry": "Ag", "relative_intensity": null, "raman_active": true, "kinetic_energy": "O 55%, As 40%"}, {"frequency_cm-1": 144, "symmetry": "Bu (⊥ b)", "relative_intensity": 7, "raman_active": false, "kinetic_energy": "O 61%, Ba 23%"}, {"frequency_cm-1": 145, "symmetry": "Bg", "relative_intensity": null, "raman_active": true, "kinetic_energy": "Cu 34%, O 33%, As 25%"}, {"frequency_cm-1": 145, "symmetry": "Au (∥ b)", "relative_intensity": 0, "raman_active": false, "kinetic_energy": "O 50%, Cu 25%, As 22%"}, {"frequency_cm-1": 148, "symmetry": "Au (∥ b)", "relative_intensity": 2, "raman_active": false, "kinetic_energy": "As 54%, O 39%"}, {"frequency_cm-1": 157, "symmetry": "Ag", "relative_intensity": null, "raman_active": true, "kinetic_energy": "O 57%, As 23%, Cu 16%"}, {"frequency_cm-1": 159, "symmetry": "Bg", "relative_intensity": null, "raman_active": true, "kinetic_energy": "O 57%, Ba 23%"}, {"frequency_cm-1": 164, "symmetry": "Bu (⊥ b)", "relative_intensity": 0, "raman_active": false, "kinetic_energy": "O 55%, As 37%", "motion": "turns As₂O₇ groups"}, {"frequency_cm-1": 176, "symmetry": "Au (∥ b)", "relative_intensity": 1, "raman_active": false, "kinetic_energy": "O 67%, Cu 17%", "motion": "turns As₂O₇ groups"}, {"frequency_cm-1": 177, "symmetry": "Ag", "relative_intensity": null, "raman_active": true, "kinetic_energy": "O 65%, Cu 19%"}, {"frequency_cm-1": 178, "symmetry": "Bu (⊥ b)", "relative_intensity": 4, "raman_active": false, "kinetic_energy": "O 74%"}, {"frequency_cm-1": 184, "symmetry": "Bg", "relative_intensity": null, "raman_active": true, "kinetic_energy": "O 54%, As 29%"}, {"frequency_cm-1": 185, "symmetry": "Au (∥ b)", "relative_intensity": 5, "raman_active": false, "kinetic_energy": "O 63%"}, {"frequency_cm-1": 187, "symmetry": "Ag", "relative_intensity": null, "raman_active": true, "kinetic_energy": "O 62%, As 22%"}, {"frequency_cm-1": 195, "symmetry": "Bg", "relative_intensity": null, "raman_active": true, "kinetic_energy": "O 49%, Cu 40%"}, {"frequency_cm-1": 207, "symmetry": "Bu (⊥ b)", "relative_intensity": 2, "raman_active": false, "kinetic_energy": "O 48%, As 34%", "motion": "bends As₂O₇ groups"}, {"frequency_cm-1": 213, "symmetry": "Bg", "relative_intensity": null, "raman_active": true, "kinetic_energy": "O 49%, Cu 30%, As 20%"}, {"frequency_cm-1": 214, "symmetry": "Au (∥ b)", "relative_intensity": 0, "raman_active": false, "kinetic_energy": "O 51%, As 40%", "motion": "bends As₂O₇ groups"}, {"frequency_cm-1": 216, "symmetry": "Ag", "relative_intensity": null, "raman_active": true, "kinetic_energy": "O 42%, As 29%, Cu 27%"}, {"frequency_cm-1": 226, "symmetry": "Bu (⊥ b)", "relative_intensity": 1, "raman_active": false, "kinetic_energy": "O 55%, Cu 33%", "motion": "bends As₂O₇ groups"}, {"frequency_cm-1": 236, "symmetry": "Bu (⊥ b)", "relative_intensity": 8, "raman_active": false, "kinetic_energy": "O 51%, Cu 29%, As 20%"}, {"frequency_cm-1": 244, "symmetry": "Bg", "relative_intensity": null, "raman_active": true, "kinetic_energy": "O 68%, As 19%", "motion": "bends As₂O₇ groups"}, {"frequency_cm-1": 244, "symmetry": "Ag", "relative_intensity": null, "raman_active": true, "kinetic_energy": "O 80%, As 15%", "motion": "bends As₂O₇ groups"}, {"frequency_cm-1": 253, "symmetry": "Au (∥ b)", "relative_intensity": 0, "raman_active": false, "kinetic_energy": "O 80%", "motion": "bends As₂O₇ groups"}, {"frequency_cm-1": 254, "symmetry": "Ag", "relative_intensity": null, "raman_active": true, "kinetic_energy": "O 55%, As 37%", "motion": "bends As₂O₇ groups"}, {"frequency_cm-1": 264, "symmetry": "Bu (⊥ b)", "relative_intensity": 0, "raman_active": false, "kinetic_energy": "O 56%, As 29%", "motion": "bends As₂O₇ groups"}, {"frequency_cm-1": 265, "symmetry": "Au (∥ b)", "relative_intensity": 30, "raman_active": false, "kinetic_energy": "O 59%, Cu 26%", "motion": "bends As₂O₇ groups"}, {"frequency_cm-1": 273, "symmetry": "Ag", "relative_intensity": null, "raman_active": true, "kinetic_energy": "O 66%, Cu 20%", "motion": "bends As₂O₇ groups"}, {"frequency_cm-1": 277, "symmetry": "Bu (⊥ b)", "relative_intensity": 13, "raman_active": false, "kinetic_energy": "O 75%, As 15%", "motion": "bends As₂O₇ groups"}, {"frequency_cm-1": 278, "symmetry": "Bg", "relative_intensity": null, "raman_active": true, "kinetic_energy": "O 38%, As 34%, Cu 27%", "motion": "bends As₂O₇ groups"}, {"frequency_cm-1": 281, "symmetry": "Au (∥ b)", "relative_intensity": 0, "raman_active": false, "kinetic_energy": "O 64%, As 24%", "motion": "bends As₂O₇ groups"}, {"frequency_cm-1": 282, "symmetry": "Bg", "relative_intensity": null, "raman_active": true, "kinetic_energy": "O 90%", "motion": "bends As₂O₇ groups"}, {"frequency_cm-1": 292, "symmetry": "Au (∥ b)", "relative_intensity": 14, "raman_active": false, "kinetic_energy": "O 71%, Cu 23%", "motion": "bends As₂O₇ groups"}, {"frequency_cm-1": 297, "symmetry": "Bu (⊥ b)", "relative_intensity": 19, "raman_active": false, "kinetic_energy": "O 58%, As 33%", "motion": "bends As₂O₇ groups"}, {"frequency_cm-1": 300, "symmetry": "Au (∥ b)", "relative_intensity": 0, "raman_active": false, "kinetic_energy": "O 68%, As 18%", "motion": "bends As₂O₇ groups"}, {"frequency_cm-1": 302, "symmetry": "Bu (⊥ b)", "relative_intensity": 5, "raman_active": false, "kinetic_energy": "O 87%", "motion": "bends As₂O₇ groups"}, {"frequency_cm-1": 303, "symmetry": "Bg", "relative_intensity": null, "raman_active": true, "kinetic_energy": "O 64%, As 33%", "motion": "bends As₂O₇ groups"}, {"frequency_cm-1": 311, "symmetry": "Ag", "relative_intensity": null, "raman_active": true, "kinetic_energy": "O 69%, As 16%", "motion": "bends As₂O₇ groups"}, {"frequency_cm-1": 314, "symmetry": "Au (∥ b)", "relative_intensity": 3, "raman_active": false, "kinetic_energy": "O 86%", "motion": "bends As₂O₇ groups"}, {"frequency_cm-1": 317, "symmetry": "Bu (⊥ b)", "relative_intensity": 0, "raman_active": false, "kinetic_energy": "O 85%", "motion": "bends As₂O₇ groups"}, {"frequency_cm-1": 325, "symmetry": "Ag", "relative_intensity": null, "raman_active": true, "kinetic_energy": "O 84%", "motion": "bends As₂O₇ groups"}, {"frequency_cm-1": 329, "symmetry": "Bg", "relative_intensity": null, "raman_active": true, "kinetic_energy": "O 83%", "motion": "bends As₂O₇ groups"}, {"frequency_cm-1": 341, "symmetry": "Bg", "relative_intensity": null, "raman_active": true, "kinetic_energy": "O 87%", "motion": "bends As₂O₇ groups"}, {"frequency_cm-1": 342, "symmetry": "Ag", "relative_intensity": null, "raman_active": true, "kinetic_energy": "O 86%", "motion": "bends As₂O₇ groups"}, {"frequency_cm-1": 349, "symmetry": "Au (∥ b)", "relative_intensity": 29, "raman_active": false, "kinetic_energy": "O 75%, As 22%", "motion": "bends As₂O₇ groups"}, {"frequency_cm-1": 351, "symmetry": "Bu (⊥ b)", "relative_intensity": 15, "raman_active": false, "kinetic_energy": "O 73%, As 22%", "motion": "bends As₂O₇ groups"}, {"frequency_cm-1": 368, "symmetry": "Ag", "relative_intensity": null, "raman_active": true, "kinetic_energy": "O 76%, As 22%", "motion": "bends As₂O₇ groups"}, {"frequency_cm-1": 369, "symmetry": "Au (∥ b)", "relative_intensity": 72, "raman_active": false, "kinetic_energy": "O 80%, As 19%", "motion": "bends As₂O₇ groups"}, {"frequency_cm-1": 370, "symmetry": "Bg", "relative_intensity": null, "raman_active": true, "kinetic_energy": "O 81%, As 17%", "motion": "bends As₂O₇ groups"}, {"frequency_cm-1": 375, "symmetry": "Ag", "relative_intensity": null, "raman_active": true, "kinetic_energy": "O 82%", "motion": "bends As₂O₇ groups"}, {"frequency_cm-1": 387, "symmetry": "Bu (⊥ b)", "relative_intensity": 10, "raman_active": false, "kinetic_energy": "O 89%", "motion": "bends As₂O₇ groups"}, {"frequency_cm-1": 388, "symmetry": "Ag", "relative_intensity": null, "raman_active": true, "kinetic_energy": "O 85%", "motion": "bends As₂O₇ groups"}, {"frequency_cm-1": 390, "symmetry": "Bg", "relative_intensity": null, "raman_active": true, "kinetic_energy": "O 93%", "motion": "bends As₂O₇ groups"}, {"frequency_cm-1": 391, "symmetry": "Au (∥ b)", "relative_intensity": 2, "raman_active": false, "kinetic_energy": "O 88%", "motion": "bends As₂O₇ groups"}, {"frequency_cm-1": 406, "symmetry": "Bu (⊥ b)", "relative_intensity": 45, "raman_active": false, "kinetic_energy": "O 88%", "motion": "bends As₂O₇ groups"}, {"frequency_cm-1": 434, "symmetry": "Bg", "relative_intensity": null, "raman_active": true, "kinetic_energy": "O 90%", "motion": "bends As₂O₇ groups"}, {"frequency_cm-1": 439, "symmetry": "Bu (⊥ b)", "relative_intensity": 37, "raman_active": false, "kinetic_energy": "O 80%", "motion": "bends As₂O₇ groups"}, {"frequency_cm-1": 441, "symmetry": "Bg", "relative_intensity": null, "raman_active": true, "kinetic_energy": "O 85%", "motion": "bends As₂O₇ groups"}, {"frequency_cm-1": 453, "symmetry": "Au (∥ b)", "relative_intensity": 2, "raman_active": false, "kinetic_energy": "O 84%", "motion": "bends As₂O₇ groups"}, {"frequency_cm-1": 456, "symmetry": "Ag", "relative_intensity": null, "raman_active": true, "kinetic_energy": "O 80%", "motion": "bends As₂O₇ groups"}, {"frequency_cm-1": 461, "symmetry": "Ag", "relative_intensity": null, "raman_active": true, "kinetic_energy": "O 86%", "motion": "bends As₂O₇ groups"}, {"frequency_cm-1": 472, "symmetry": "Au (∥ b)", "relative_intensity": 16, "raman_active": false, "kinetic_energy": "O 70%, As 20%", "motion": "bends As₂O₇ groups"}, {"frequency_cm-1": 473, "symmetry": "Bg", "relative_intensity": null, "raman_active": true, "kinetic_energy": "O 80%", "motion": "bends As₂O₇ groups"}, {"frequency_cm-1": 486, "symmetry": "Bu (⊥ b)", "relative_intensity": 19, "raman_active": false, "kinetic_energy": "O 91%", "motion": "bends As₂O₇ groups"}, {"frequency_cm-1": 487, "symmetry": "Bu (⊥ b)", "relative_intensity": 17, "raman_active": false, "kinetic_energy": "O 70%, As 19%", "motion": "bends As₂O₇ groups"}, {"frequency_cm-1": 487, "symmetry": "Ag", "relative_intensity": null, "raman_active": true, "kinetic_energy": "O 82%", "motion": "bends As₂O₇ groups"}, {"frequency_cm-1": 494, "symmetry": "Au (∥ b)", "relative_intensity": 3, "raman_active": false, "kinetic_energy": "O 89%", "motion": "bends As₂O₇ groups"}, {"frequency_cm-1": 494, "symmetry": "Bg", "relative_intensity": null, "raman_active": true, "kinetic_energy": "O 77%", "motion": "bends As₂O₇ groups"}, {"frequency_cm-1": 548, "symmetry": "Bu (⊥ b)", "relative_intensity": 13, "raman_active": false, "kinetic_energy": "O 79%, As 20%", "motion": "stretches As–O symmetrically"}, {"frequency_cm-1": 556, "symmetry": "Au (∥ b)", "relative_intensity": 16, "raman_active": false, "kinetic_energy": "O 80%, As 19%", "motion": "stretches As–O symmetrically"}, {"frequency_cm-1": 570, "symmetry": "Ag", "relative_intensity": null, "raman_active": true, "kinetic_energy": "O 76%, As 23%", "motion": "stretches As–O symmetrically"}, {"frequency_cm-1": 570, "symmetry": "Bg", "relative_intensity": null, "raman_active": true, "kinetic_energy": "O 77%, As 22%", "motion": "stretches As–O symmetrically"}, {"frequency_cm-1": 747, "symmetry": "Ag", "relative_intensity": null, "raman_active": true, "kinetic_energy": "O 89%", "motion": "stretches As–O"}, {"frequency_cm-1": 751, "symmetry": "Bu (⊥ b)", "relative_intensity": 90, "raman_active": false, "kinetic_energy": "O 90%", "motion": "stretches As–O"}, {"frequency_cm-1": 755, "symmetry": "Bg", "relative_intensity": null, "raman_active": true, "kinetic_energy": "O 87%", "motion": "stretches As–O"}, {"frequency_cm-1": 762, "symmetry": "Au (∥ b)", "relative_intensity": 86, "raman_active": false, "kinetic_energy": "O 91%", "motion": "stretches As–O"}, {"frequency_cm-1": 777, "symmetry": "Ag", "relative_intensity": null, "raman_active": true, "kinetic_energy": "O 83%, As 17%", "motion": "stretches As–O antisymmetrically"}, {"frequency_cm-1": 783, "symmetry": "Bg", "relative_intensity": null, "raman_active": true, "kinetic_energy": "O 84%, As 16%", "motion": "stretches As–O antisymmetrically"}, {"frequency_cm-1": 789, "symmetry": "Bu (⊥ b)", "relative_intensity": 51, "raman_active": false, "kinetic_energy": "O 82%, As 18%", "motion": "stretches As–O antisymmetrically"}, {"frequency_cm-1": 791, "symmetry": "Au (∥ b)", "relative_intensity": 14, "raman_active": false, "kinetic_energy": "O 84%, As 16%", "motion": "stretches As–O antisymmetrically"}, {"frequency_cm-1": 793, "symmetry": "Au (∥ b)", "relative_intensity": 81, "raman_active": false, "kinetic_energy": "O 82%, As 18%", "motion": "stretches As–O antisymmetrically"}, {"frequency_cm-1": 797, "symmetry": "Ag", "relative_intensity": null, "raman_active": true, "kinetic_energy": "O 83%, As 17%", "motion": "stretches As–O antisymmetrically"}, {"frequency_cm-1": 804, "symmetry": "Bu (⊥ b)", "relative_intensity": 100, "raman_active": false, "kinetic_energy": "O 86%", "motion": "stretches As–O"}, {"frequency_cm-1": 812, "symmetry": "Bg", "relative_intensity": null, "raman_active": true, "kinetic_energy": "O 89%", "motion": "stretches As–O antisymmetrically"}, {"frequency_cm-1": 815, "symmetry": "Ag", "relative_intensity": null, "raman_active": true, "kinetic_energy": "O 89%", "motion": "stretches As–O"}, {"frequency_cm-1": 823, "symmetry": "Bg", "relative_intensity": null, "raman_active": true, "kinetic_energy": "O 85%, As 15%", "motion": "stretches As–O"}, {"frequency_cm-1": 828, "symmetry": "Bu (⊥ b)", "relative_intensity": 42, "raman_active": false, "kinetic_energy": "O 93%", "motion": "stretches As–O"}, {"frequency_cm-1": 841, "symmetry": "Au (∥ b)", "relative_intensity": 5, "raman_active": false, "kinetic_energy": "O 93%", "motion": "stretches As–O"}, {"frequency_cm-1": 873, "symmetry": "Au (∥ b)", "relative_intensity": 27, "raman_active": false, "kinetic_energy": "O 93%", "motion": "stretches As–O"}, {"frequency_cm-1": 874, "symmetry": "Ag", "relative_intensity": null, "raman_active": true, "kinetic_energy": "O 94%", "motion": "stretches As–O"}, {"frequency_cm-1": 880, "symmetry": "Bu (⊥ b)", "relative_intensity": 39, "raman_active": false, "kinetic_energy": "O 89%", "motion": "stretches As–O"}, {"frequency_cm-1": 880, "symmetry": "Bg", "relative_intensity": null, "raman_active": true, "kinetic_energy": "O 88%", "motion": "stretches As–O"}, {"frequency_cm-1": 881, "symmetry": "Ag", "relative_intensity": null, "raman_active": true, "kinetic_energy": "O 84%, As 16%", "motion": "stretches As–O"}, {"frequency_cm-1": 882, "symmetry": "Bu (⊥ b)", "relative_intensity": 41, "raman_active": false, "kinetic_energy": "O 84%, As 16%", "motion": "stretches As–O antisymmetrically"}, {"frequency_cm-1": 882, "symmetry": "Bg", "relative_intensity": null, "raman_active": true, "kinetic_energy": "O 87%", "motion": "stretches As–O"}, {"frequency_cm-1": 896, "symmetry": "Bg", "relative_intensity": null, "raman_active": true, "kinetic_energy": "O 81%, As 19%", "motion": "stretches As–O antisymmetrically"}, {"frequency_cm-1": 897, "symmetry": "Au (∥ b)", "relative_intensity": 19, "raman_active": false, "kinetic_energy": "O 80%, As 20%", "motion": "stretches As–O antisymmetrically"}, {"frequency_cm-1": 898, "symmetry": "Bu (⊥ b)", "relative_intensity": 35, "raman_active": false, "kinetic_energy": "O 80%, As 19%", "motion": "stretches As–O antisymmetrically"}, {"frequency_cm-1": 900, "symmetry": "Ag", "relative_intensity": null, "raman_active": true, "kinetic_energy": "O 81%, As 19%", "motion": "stretches As–O antisymmetrically"}, {"frequency_cm-1": 911, "symmetry": "Au (∥ b)", "relative_intensity": 2, "raman_active": false, "kinetic_energy": "O 79%, As 21%", "motion": "stretches As–O antisymmetrically"}]}, "ground_state": {"method": "r²SCAN", "program": "dft", "energy_above_hull_meV_per_atom": 0, "magnetic_order": "antiferromagnetic"}, "notes_on_the_results": {"notes": ["The second strongest line, at 751 cm⁻¹, is 90% as strong as the strongest, so a small error could make them change places.", "The Born charges, as means over directions and each element's atoms, are 2.79 for Ba, 2.01 for Cu, 3.65 for As and −1.73 for O. A line's dipole needn't follow from the mean Born charges, since their principal values run from 1.31 to 2.47 for Cu, from 2.99 to 4.34 for As and from −3.54 to −0.86 for O.", "The remaining notes are on the crystal's structure and ground state.", "Without a U, the gap in r²SCAN of a compound with moments on an open d shell can be several times too narrow."]}, "run_times": {"this_property": ["r²SCAN finite-difference Γ-point phonons with their ground state (44 atoms, 24 k-points, spin-polarised): 50 min on 16 vCPUs (AMD EPYC).", "r²SCAN single point with Berry-phase polarisation, 67 runs (44 atoms, 60 k-points, spin-polarised): 58 s to 2.2 min each on 16 vCPUs (AMD EPYC), summing to 96 min.", "HSE06 single point (44 atoms, 8 k-points, spin-polarised): 3.0 min on 16 vCPUs (AMD EPYC).", "HSE06 DFPT permittivity and Born charges with their ground state (44 atoms, 8 k-points, further k-points of its own for the field's response, spin-polarised): 17 min on 32 vCPUs (AMD EPYC).", "Together these used 49 vCPU-hours."]}}